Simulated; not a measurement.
{"formula": "Na3Sr3AlSb4", "space_group": "P6_3mc", "property": "electric field gradients and quadrupole couplings", "method": {"name": "r²SCAN+rVV10", "program": "dft", "known_error": "In our tests on 74 crystals, 83 quadrupole couplings of various elements lay typically 10% from the measured ones, and within 25% four times in five, though small ones can be far off."}, "notes": ["The gradients are for atoms at rest. Vzz is the tensor's principal value of largest size. A coupling is the size of eQVzz/h, for the isotope's tabulated quadrupole moment Q (Stone, IAEA, INDC(NDS)-0833, 2021). A site's number counts its element's sites in the structure's order.", "Spin–orbit coupling is left out, which can move the gradients at and beside Sb. In our tests it moved some heavy elements' by next to nothing, and Bi's in Bi₂Se₃ by over half.", "The remaining notes are on the crystal's structure and ground state.", "Without spin–orbit coupling, a narrow gap in r²SCAN+rVV10 of a compound of Sb, Te, Hg or Tl can be too wide as well as too narrow.", "With spin–orbit coupling a gap in r²SCAN+rVV10 is usually too narrow, so it needn't be nearer the real one than the gap without."], "caution": "Some of these results are doubtful; see the notes after them.", "values": {"sites": {"Na": {"Vzz_1e21_V_per_m2": -0.87, "asymmetry": 0.98, "isotope": "23Na", "quadrupole_coupling_size_MHz": 2.19, "highest_NQR_line_MHz": 1.26}, "Sr": {"Vzz_1e21_V_per_m2": -2.12, "asymmetry": 0.98, "isotope": "87Sr", "quadrupole_coupling_size_MHz": 15.7, "highest_NQR_line_MHz": 2.39}, "Al": {"Vzz_1e21_V_per_m2": 1.11, "asymmetry": 0.0, "isotope": "27Al", "quadrupole_coupling_size_MHz": 3.94, "highest_NQR_line_MHz": 1.18}, "Sb1": {"Vzz_1e21_V_per_m2": 8.35, "asymmetry": 0.0, "Vzz_axis": "along c (towards a neighbouring Al)", "isotope": "121Sb", "quadrupole_coupling_size_MHz": 110, "highest_NQR_line_MHz": 32.9}, "Sb2": {"Vzz_1e21_V_per_m2": 15.3, "asymmetry": 0.07, "Vzz_axis": "towards a neighbouring Al", "isotope": "121Sb", "quadrupole_coupling_size_MHz": 201, "highest_NQR_line_MHz": 60.3}}}, "structure": {"cell": {"a": 10.159, "c": 7.962}, "sites": [["Na", "6c", 0.1386, 0.8614, 0], ["Sr", "6c", 0.479, 0.521, 0.3299], ["Al", "2b", "1/3", "2/3", 0.7014], ["Sb", "2b", "1/3", "2/3", 0.0487], ["Sb", "6c", 0.1867, 0.8133, 0.6069]], "relaxed_in": "r²SCAN+rVV10", "starting_structure": "a guess, made by putting other elements into another crystal's structure, and relaxing or resizing it with learned potentials"}, "ground_state": {"method": "r²SCAN+rVV10", "program": "dft", "energy_above_hull_meV_per_atom": 0, "magnetic_order": "none"}, "notes_on_the_results": {"notes": ["By Löwdin's projections, Sb1's p orbital along the axis of Vzz holds 1.22 electrons, and the two across it 1.44 each on average; Sb2's p orbital along the axis of Vzz holds 1.24 electrons, and the two across it 1.47 each on average. These counts move charge from anions to cations, so they compare only between sites with like neighbours, and to about 0.03 electron. In our tests such counts followed large changes of a gradient, but not always those of about 10%.", "Where the asymmetry is near 1, Vzz's sign and axis say little."]}, "run_times": {"this_property": ["r²SCAN+rVV10 single point with electric field gradients (22 atoms, 80 k-points): 27 s on 16 vCPUs (Intel Xeon).", "r²SCAN+rVV10 single point (22 atoms, 80 k-points): 32 s on 16 vCPUs (Intel Xeon).", "Together these used 16 vCPU-minutes."]}}